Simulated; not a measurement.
{"formula": "BaMoO4", "space_group": "I4_1/a", "property": "the optical frequencies, with the atoms that move in each", "method": {"name": "lattice dynamics at Γ, starting from the crystal as relaxed in r²SCAN0", "program": "our DFT code", "run_in": "r²SCAN0", "as_run": ["Our DFT code calculated the vibrations at Γ by perturbation theory in r²SCAN0, for the relaxed crystal. The force constants come from a coarser k-mesh than usual, and are corrected by the change that r²SCAN shows between the two."], "in_general": "The harmonic frequencies at the zone centre of the primitive cell are calculated in the ground state's own method and magnetic order, for a metal or an insulator. They leave out the longitudinal shift, anharmonicity and the rest of the zone, so they can't show that a crystal is stable. Against 15 or more crystals' measurements, r²SCAN's and HSE06's highest frequency was typically 2 or 3% off, more if soft. Our DFT code gives the force constants, or VASP the forces on displaced atoms, from which our own scripts take them. The scripts impose the crystal's symmetry and the acoustic sum rule, and find the modes."}, "notes": ["Our DFT code calculated the vibrations at Γ by perturbation theory in r²SCAN0, for the relaxed crystal. The force constants come from a coarser k-mesh than usual, and are corrected by the change that r²SCAN shows between the two."], "structure": {"origin_choice": 2, "cell": {"a": 5.595, "c": 12.685}, "sites": [["Ba", "4a", 0, 0.25, 0.125], ["Mo", "4b", 0, 0.25, 0.625], ["O", "16f", 0.1195, 0.019, 0.7021]], "relaxed_in": "r²SCAN0", "starting_structure": "a measured one from the Crystallography Open Database"}, "values": {"lowest_optical_vibration_at_Γ_in_cm⁻¹": 79, "highest_vibration_at_Γ_without_the_longitudinal_shift_in_cm⁻¹": 956}, "notes_on_the_results": {"notes": ["Optical vibrations at Γ in cm⁻¹, each with the element that has the largest share of its kinetic energy: 79 (53% Mo), 82 (×2, 68% Ba), 104 (×2, 63% O), 113 (×2, 39% Mo), 129 (53% Ba), 137 (74% Ba), 146 (×2, 55% O), 154 (100% O), 198 (×2, 84% O), 209 (100% O), 294 (85% O), 331 (×2, 82% O), 334 (100% O), 336 (100% O), 365 (92% O), 375 (×2, 88% O), 386 (97% O), 388 (100% O), 826 (×2, 78% O), 830 (81% O), 843 (×2, 78% O), 875 (77% O), 955 (100% O), 956 (100% O). In a polar crystal these are the transverse frequencies.", "Each element's frequency in cm⁻¹, if one of its atoms moved in every primitive cell, all in step, with the other atoms held, as a root mean square over sites and directions: Ba 103, Mo 423 and O 519. The root mean square of all the frequencies at Γ, with the three acoustic ones as zero, is 459 cm⁻¹."]}, "run_times": {"this_calculation": ["Our DFT code, r²SCAN0 DFPT Γ-point phonons with their ground state (12 atoms, 3×3×3 k-mesh): 6.0 min on 16 vCPUs (Intel Xeon).", "Our DFT code, r²SCAN DFPT Γ-point phonons with their ground state, 2 runs (12 atoms): 75 s (3×3×3 k-mesh) and 3.4 min (4×4×4 k-mesh) on 16 vCPUs (Intel Xeon).", "Together these used 2.9 vCPU-hours."]}}